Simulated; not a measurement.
{"formula": "K2TlCeCl6", "space_group": "P2_1/c", "property": "magnetic ground state among collinear orders", "method": {"name": "r²SCAN+U (U = 1 eV on Ce)", "program": "dft", "known_error": "On oxides and halides of Ce and uranium we have tested it on only two measured magnets, which are too few to give its error."}, "notes": ["The moments are spins alone, and a site's is that within a sphere whose radius is about 0.4 of its atom's shortest bond.", "The values with spin–orbit coupling rest on a further run, with no atom moved and the spins started along c. All the others leave it out. A small change in Ce's spin doesn't show that the coupling matters little.", "This is the lowest state found from seven collinear starts.", "The electrons with a U may settle in several states, and this is the lowest that a search found in this cell. The moment on Ce is the spin alone, without the orbital moment, which opposes the spin and is usually larger.", "In our tests on UO₂, CeO₂ and CeF₃, the gap in r²SCAN+U was about 1 to 3 eV too narrow (against the measured gaps in Chen and Kaltsoyannis, J. Phys. Chem. C 126, 11426, 2022; Lukens et al., Chemical Science, 2023; and Itoh et al., Journal of Luminescence, 2009)."], "caution": "Some of these results are doubtful; see the notes after them.", "structure": {"cell": {"a": 7.524, "b": 8.154, "c": 12.746, "beta": 122.44}, "sites": [["K", "4e", 0.2043, 0.0799, 0.7368], ["Tl", "2a", 0, 0, 0], ["Ce", "2d", 0.5, 0, 0.5], ["Cl", "4e", 0.1443, 0.1723, 0.444], ["Cl", "4e", 0.2487, 0.7207, 0.4114], ["Cl", "4e", 0.4144, 0.0748, 0.2655]], "relaxed_in": "r²SCAN+U (U = 1 eV on Ce)", "starting_structure": "a calculated one from the Alexandria database"}, "values": {"magnetic_order": "ferromagnetic", "kind_of_order_is_decided_in_this_method": false, "net_moment_μB_per_formula_unit": 1.0, "magnetisation_T": 0.035, "site_moments_μB": {"Ce": 0.99}, "with_spin_orbit": {"sizes_of_spin_moments_μB": {"Ce": 0.98}, "net_spin_moment_μB_per_formula_unit": 0.99}, "without_it_on_the_same_k_points": {"sizes_of_spin_moments_μB": {"Ce": 0.99}, "net_spin_moment_μB_per_formula_unit": 1.0}}, "ground_state": {"method": "r²SCAN+U", "program": "dft", "energy_above_hull_meV_per_atom": 34}, "notes_on_the_results": {"notes": ["The magnetic order is undecided, since the lowest states are too close to rank with confidence. One of them has opposed spins and no net moment, and the values are for another. The spins lie 7.5 Å or more apart and hardly couple, so they would be paramagnetic at all but the lowest temperatures."]}}